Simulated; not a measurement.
{"formula": "In2Ga3As3S3", "space_group": "Pmm2", "property": "phonon spectrum", "method": {"name": "harmonic phonons by finite displacements in r²SCAN+rVV10", "program": "The DFT code for the forces and phonopy 4.13 for the dynamical matrices, with our own scripts for the force constants, their interpolation and the sums", "known_error": "In our tests of r²SCAN on insulators without moments, the highest optical frequency at Γ, without any longitudinal shift, was typically 1.3% from the measured one (91 crystals) and the entropy at 298 K 1.2% (62), with nine in ten within about 6 and 4%, but one soft polar mode was 30% too low. Those tests had phonopy's usual interpolation, and not this one, which hasn't been tested against measurement. It's least sure for the softest sound waves, which it can make too stiff or too soft, and so for the displacements, above all in layers, chains or molecules."}, "notes": ["The force constants are from frozen waves at 8 distinct wavevectors, on a superlattice that is at least 7 Å across.", "The LO–TO splitting is from Born charges and ε∞ found by perturbation theory with r²SCAN.", "The optical frequencies at Γ are without the shift of the longitudinal modes.", "On a superlattice under 10 Å across the displacements may be off by 5% or more, since it has few of the long waves on which they rest.", "The sums over the modes are given whether or not the crystal survives to each temperature, and leave out anharmonicity and thermal expansion.", "An instability between the calculated wavevectors could be missed, as could a weak one to a uniform strain.", "The Debye temperature is that of a Debye spectrum with the same mean frequency, and can lie far from the usual one, which rests on the sound waves.", "Wavevectors q are in the reciprocal axes of the conventional cell.", "The remaining notes are on the crystal's structure and ground state.", "The gap in r²SCAN+rVV10 is typically 20 to 30% too narrow, by our tests."], "structure": {"cell": {"a": 3.981, "b": 12.082, "c": 5.595}, "sites": [["In", "2g", 0, 0.3412, 0], ["Ga", "1a", 0, 0, 0.0314], ["Ga", "2h", 0.5, 0.1656, 0.5267], ["As", "1c", 0.5, 0, 0.7796], ["As", "2g", 0, 0.1656, 0.2763], ["S", "1b", 0, 0.5, 0.2558], ["S", "2h", 0.5, 0.3339, 0.7208]], "relaxed_in": "r²SCAN+rVV10", "starting_structure": "a calculated one, made by putting other elements into a structure from the Materials Project or the Crystallography Open Database and relaxing it with the learned potential PET-OMat"}, "values": {"has_imaginary_modes": false, "highest_frequency_cm-1": 390, "optical_frequencies_at_gamma_cm-1": [34, 41, 56, 60, 75, 78, 79, 85, 100, 109, 124, 154, 196, 217, 218, 233, 244, 252, 258, 262, 266, 266, 267, 268, 272, 274, 318, 324, 341, 373], "highest_longitudinal_frequency_at_gamma_cm-1": 390, "frequencies_at_zone_boundary_cm-1": {"q = (0, 1/2, 0)": [12, 23, 33, 38, 43, 50, 63, 72, 74, 79, 87, 93, 114, 121, 156, 195, 216, 219, 233, 244, 251, 258, 262, 266, 266, 267, 268, 274, 284, 317, 338, 340, 390], "q = (0, 1/2, 1/2)": [30, 48, 48, 48, 52, 67, 67, 67, 68, 70, 83, 99, 102, 141, 162, 184, 220, 229, 240, 241, 250, 255, 256, 261, 269, 270, 273, 275, 275, 325, 326, 343, 371], "q = (0, 0, 1/2)": [31, 47, 48, 49, 50, 60, 65, 67, 71, 72, 88, 89, 104, 150, 164, 180, 223, 225, 240, 240, 251, 255, 256, 261, 270, 271, 273, 274, 275, 326, 326, 344, 369], "q = (1/2, 0, 1/2)": [47, 53, 65, 65, 66, 87, 88, 100, 102, 105, 116, 118, 122, 182, 196, 200, 206, 211, 231, 244, 246, 250, 251, 259, 263, 264, 265, 302, 303, 312, 321, 329, 360], "q = (1/2, 0, 0)": [53, 64, 67, 76, 78, 84, 92, 93, 98, 99, 103, 111, 119, 171, 181, 192, 225, 229, 242, 244, 244, 246, 246, 252, 264, 264, 269, 301, 307, 319, 323, 329, 358], "q = (1/2, 1/2, 1/2)": [57, 60, 67, 68, 69, 83, 83, 86, 106, 112, 112, 120, 121, 184, 193, 194, 207, 211, 231, 245, 247, 250, 250, 259, 264, 264, 265, 301, 304, 312, 324, 326, 362], "q = (1/2, 1/2, 0)": [60, 67, 67, 76, 78, 83, 88, 95, 100, 100, 101, 115, 116, 165, 180, 196, 226, 230, 242, 244, 244, 246, 247, 252, 264, 265, 268, 303, 305, 319, 325, 327, 360]}, "dispersion_cm-1": {"(ζ, 0, 0)": {"ζ = 0": [0, 0, 0, 41, 45, 56, 61, 75, 78, 79, 85, 100, 109, 124, 154, 196, 217, 218, 233, 244, 252, 258, 262, 266, 266, 267, 272, 274, 306, 318, 324, 341, 373], "ζ = 1/4*": [38, 49, 53, 70, 71, 74, 78, 85, 89, 94, 104, 105, 116, 135, 169, 201, 207, 217, 235, 237, 248, 258, 262, 263, 266, 266, 272, 292, 302, 318, 323, 334, 365], "ζ = 1/2": [53, 64, 67, 76, 78, 84, 92, 93, 98, 99, 103, 111, 119, 171, 181, 192, 225, 229, 242, 244, 244, 246, 246, 252, 264, 264, 269, 301, 307, 319, 323, 329, 358]}, "(0, ζ, 0)": {"ζ = 0": [0, 0, 0, 34, 41, 56, 60, 75, 79, 80, 85, 100, 110, 124, 154, 196, 218, 218, 233, 244, 252, 258, 262, 266, 266, 267, 268, 274, 284, 318, 335, 341, 390], "ζ = 1/4*": [9, 16, 28, 34, 39, 53, 62, 74, 77, 79, 87, 96, 112, 123, 155, 196, 217, 219, 233, 244, 252, 258, 262, 266, 266, 267, 268, 274, 284, 317, 336, 341, 390], "ζ = 1/2": [12, 23, 33, 38, 43, 50, 63, 72, 74, 79, 87, 93, 114, 121, 156, 195, 216, 219, 233, 244, 251, 258, 262, 266, 266, 267, 268, 274, 284, 317, 338, 340, 390]}, "(0, 0, ζ)": {"ζ = 0": [0, 0, 0, 34, 41, 56, 60, 75, 78, 79, 85, 101, 109, 126, 154, 196, 217, 219, 233, 244, 258, 262, 265, 266, 266, 267, 268, 272, 280, 322, 324, 352, 373], "ζ = 1/4*": [28, 32, 36, 43, 53, 55, 59, 62, 71, 78, 83, 95, 110, 135, 169, 186, 215, 218, 237, 251, 257, 258, 261, 262, 262, 271, 271, 271, 279, 324, 325, 348, 371], "ζ = 1/2": [31, 47, 48, 49, 50, 60, 65, 67, 71, 72, 88, 89, 104, 150, 164, 180, 223, 225, 240, 240, 251, 255, 256, 261, 270, 271, 273, 274, 275, 326, 326, 344, 369]}}, "density_of_states": {"bin_width_cm-1": 20, "percent_of_modes": [0, 2, 8, 11, 11, 6, 3, 1, 3, 4, 5, 4, 11, 14, 3, 4, 6, 1, 3, 0]}, "mean_frequency_cm-1": 187, "mean_frequency_by_element_cm-1": {"In": 122, "Ga": 180, "As": 189, "S": 237}, "debye_temperature_of_the_mean_frequency_K": 360, "widest_gap_cm-1": 6, "branch_groups": [{"branches": 32, "range_cm-1": [0, 352], "kinetic_energy_percent": {"As": 28, "Ga": 28, "S": 25, "In": 18}}, {"branches": 1, "range_cm-1": [358, 390], "kinetic_energy_percent": {"S": 84, "In": 14}}], "zero_point_energy_meV_per_atom": 34.9, "vibrational_free_energy_meV_per_atom": {"50 K": 34, "100 K": 30, "200 K": 11, "298 K": -19, "600 K": -151, "1000 K": -386}, "vibrational_entropy_J_per_K_mol_atoms": {"50 K": 4.5, "100 K": 11.9, "200 K": 24.3, "298 K": 33.1, "600 K": 49.8, "1000 K": 62.4}, "isochoric_heat_capacity_J_per_K_mol_atoms": {"50 K": 7.4, "100 K": 14.4, "200 K": 20.9, "298 K": 22.9, "600 K": 24.4, "1000 K": 24.8}, "isochoric_specific_heat_at_298_K_J_per_g_K": 0.332, "mean_on_site_force_constant_N_per_m": {"In": 154, "Ga": 164, "As": 187, "S": 127}, "rms_displacement_along_one_axis_at_298_K_Å": {"In": 0.114, "Ga": 0.102, "As": 0.096, "S": 0.131}, "rms_displacement_along_one_axis_at_0_K_Å": {"In": 0.043, "Ga": 0.044, "As": 0.041, "S": 0.058}, "rms_displacement_by_axis_at_298_K_Å": {"In": {"a": 0.115, "b": 0.103, "c": 0.125}, "Ga": {"a": 0.1, "b": 0.105, "c": 0.102}, "As": {"a": 0.093, "b": 0.097, "c": 0.098}, "S": {"a": 0.163, "b": 0.11, "c": 0.115}}}, "ground_state": {"method": "r²SCAN+rVV10", "program": "dft", "energy_above_hull_meV_per_atom": 35, "magnetic_order": "none"}, "notes_on_the_results": {"notes": ["For the interpolation, each force constant, apart from the dipoles' part, which is summed by Ewald's method, is shared among its pair's periodic images, with weights that fall as the seventh power of their distance, and the shares are then adjusted to meet Born and Huang's conditions of rotational invariance and zero stress. That leaves the modes at the superlattice's own wavevectors as they were calculated.", "The zone's boundary is listed only where a wave doubles the cell. The softest mode there has 33% of its kinetic energy on As, 30% on Ga and 29% on In, and moves the atoms mostly along a.", "The dispersion's lines are in the reciprocal axes of the conventional cell, and run from Γ up to the wave that doubles the primitive cell. A point with * is interpolated, which is least sure for the lowest branches, and can make a real mode imaginary, or an imaginary one real. At ζ = 0 the longitudinal modes have their shift for that direction. On a superlattice under 10 Å across, a low mode with * can be off by half or more, as one was in our test of HfVGe."]}, "run_times": {"this_property": ["r²SCAN+rVV10 single point (11 atoms, 96 k-points): 18 s on 4 vCPUs (AMD EPYC).", "r²SCAN+rVV10 single point, 91 runs: from 8 s (11 atoms, 96 k-points) to 31 s (22 atoms, 48 k-points) on 16 vCPUs, summing to 29 min.", "r²SCAN DFPT permittivity and Born charges with their ground state (11 atoms, 100 k-points, 352-point k-mesh for the density and further k-points of its own for the field's response): 4.5 min on 4 vCPUs (AMD EPYC 9R45).", "phonopy, phonon spectrum and thermal properties from given force constants (11 atoms): 2 s on 4 vCPUs (AMD EPYC).", "phonopy, phonon spectrum and thermal properties from given force constants (11 atoms): 10 s on 1 vCPU (Intel Xeon).", "phonopy, phonon density of states from given force constants (11 atoms): 2 s on 1 vCPU (Intel Xeon).", "phonopy, phonon dispersion from given force constants (11 atoms): 1 s on 1 vCPU (Intel Xeon).", "Together these used 8.1 vCPU-hours."]}}